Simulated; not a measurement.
{"formula": "Sn3N4", "space_group": "Fd-3m", "property": "the elastic constants, and the bulk, shear and Young's moduli", "method": {"name": "small strains, starting from the crystal as relaxed in r²SCAN+rVV10", "program": "our DFT code", "run_in": "r²SCAN+rVV10", "as_run": ["Our DFT code strained the relaxed crystal, in r²SCAN+rVV10."], "in_general": "The cell is strained slightly along each independent direction, its atoms are relaxed, and the elastic constants are read from the stresses, in the ground state's own method and magnetic order. The moduli are Hill's means for a dense polycrystal at 0 K. They say how a perfect crystal gives at first, and nothing of when it yields or breaks. Our DFT code, VASP or ABINIT gives the forces and stresses, and our own scripts fit the constants to them. Outside our DFT code they also relax the atoms, and they correct VASP's stress for its cutoff."}, "notes": ["Our DFT code strained the relaxed crystal, in r²SCAN+rVV10."], "structure": {"origin_choice": 2, "cell": {"a": 9.016}, "sites": [["Sn", "8a", 0.125, 0.125, 0.125], ["Sn", "16d", 0.5, 0.5, 0.5], ["N", "32e", 0.2589, 0.2589, 0.2589]], "relaxed_in": "r²SCAN+rVV10", "starting_structure": "a calculated one from the Materials Project"}, "values": {"bulk_modulus_in_GPa": 192, "shear_modulus_in_GPa": 108, "Young's_modulus_in_GPa": 272}, "notes_on_the_results": {"notes": ["Elastic constants in GPa (atoms relaxed under strains of about 1%): C₁₁ = 287, C₁₂ = 145, C₄₄ = 142.", "A polycrystal, by Hill's mean: bulk modulus 192 GPa, shear modulus 108 GPa, Young's modulus 272 GPa, Poisson's ratio 0.26."]}, "run_times": {"this_calculation": ["Our DFT code, r²SCAN+rVV10 relaxation in a fixed cell for the elastic constants, 2 runs (14 atoms, 7×7×7 k-mesh, 3 steps): 17 to 18 s each on 16 vCPUs (Intel Xeon)."]}}